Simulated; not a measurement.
{"fragment": "Si3H8", "formula": "Si3H8", "covered_by": "O*, 12 in the cell, or 12.3 a nm²", "face": "CsCl-type RuSi(110)", "about": "Part of a network of reactions for the thermal atomic layer deposition of RuSi on itself. The slab was cut from the crystal at rev-vdW-DF2's lattice (a = 2.931 Å), and is 6.3 Å thick, with its lowest 50% of atoms held and Ru and Si outermost. In rev-vdW-DF2 it had the lowest surface energy of 8 endings of 5 low-index faces that aren't polar, each in its smallest cell, at chemical potentials midway between those of the film's equilibria with its two neighbouring solids. In rev-vdW-DF2's tests of this slab with Cl, CO and an adatom, a finer k-mesh than the energies' moved an energy of adsorption by up to 0.03 eV (1.5%), a wider cell (where the site was the same) by 0.02 eV (1.1%), and more held layers by 0.04 eV (2.2%), where the percentages are of those energies' mean size. The film is taken to be this form of the crystal, though it may grow in another, or be amorphous.", "method": "Plane-wave PAW DFT in our DFT code. rev-vdW-DF2 made the structures and vibrations, from starts that learned potentials proposed, and r²SCAN+rVV10, optB88-vdW and RPBE are single points on those structures. optB88-vdW is close kin to rev-vdW-DF2, so their agreement shows little. RPBE has no dispersion, so it binds large fragments too weakly, to the slab and to each other. A star marks what is adsorbed. Energies are electronic, with no zero-point energy unless they say so. PET-MAD ran with D3 dispersion. The slab is Ru32Si32, with its lowest 32 atoms held, in a cell of 0.97 nm² by 25 Å, with a dipole correction. Its k-mesh is 2×2 shifted for structures and 3×3 for energies, which are extrapolated from a Gaussian smearing of 0.2 eV. Each energy had a search for lower electronic states. rev-vdW-DF2's also tested for a magnet, and the other methods have spin only where it found one. In a bond or a structure the slab's atoms are marked (s) and the layer's (l), and z is from the slab's highest atom under the layer alone. Atoms count as bonded within 1.22 times the sum of their covalent radii plus 0.1 Å, and hollows of different stacking aren't told apart. Wavenumbers are with the slab held still, so by the reduced mass the stretch of a bond to one of its atoms is too low, by up to about half where that atom is much the lighter. The layer is held still too, so the stretch of a heavy atom's bond to one of its light atoms can be several times too low. The layer's copies are spectators, and whatever the equation names is added to them. Every structure has that same count, which stay whole on the slab but are arranged anew, and its energy is taken against the layer alone, as its own search arranged it, which needn't be the lowest way. What is added can squeeze the spectators into the rest of a small cell, which can cost more than on a wide face at this coverage. Only a metal atom that is added, bare or in a complex, may bond to spectators, and not if one of its ligands is their like. Any other bond to one counts as another species, and so as another step. Whether such a layer would form, or last at a process's temperature, isn't tested here.", "the_layer_alone_in_rev-vdW-DF2": {"copies_by_their_bonds": {"O to 2 Si": 6, "O to 2 Ru and 1 Si": 4, "O to 1 Ru and 2 Si": 2}, "it_rebuilds_the_face": "It moves atoms of the slab by up to about 1.5 Å."}, "known_errors": ["Against 9 binding energies of H, O and small molecules on Ru, Rh and Ir, derived from measurements, the mean absolute error was 0.33 eV (29% of the mean size) in rev-vdW-DF2, 0.49 (43%) in r²SCAN+rVV10, 0.33 (29%) in optB88-vdW and 0.29 (25%) in RPBE. In rev-vdW-DF2, all of them were too strong. RPBE's error is mostly that of NH₃ and two alkanes, which it binds too weakly or not at all. In rev-vdW-DF2, 7 differences between them of over 0.2 eV (0.61 on average) were 25% off, and 100% had the right sign. So rev-vdW-DF2 missed our pass mark (0.2 eV and 25%, with differences under 50% off and 85% right in sign). Trends between faces are barely tested. No measured case had a halogen, a precursor or a large ligand, or was on Mo or a compound.", "That check is of clean faces. Among spectators only two values were checked, water's binding among O on Ru and CO's barrier to burning among O on Rh (with 0.44 of a layer, against the measured 0.5), and the mean absolute error was 0.18 eV (20% of the mean size) in rev-vdW-DF2, 0.33 (37%) in r²SCAN+rVV10, 0.18 (21%) in optB88-vdW and 0.27 (30%) in RPBE. These are too few for a pass.", "A lower arrangement may exist. A fragment that is no step's reactant has seldom had such a start.", "Of 161 random states and tops on covered faces, a search twice as long from another seed found one lower by over 0.1 eV for 29 (18%), by 1.12 eV at most, and only a higher one for 25. It found one for 1 of the 2 that had none.", "In 14 random cases with no spin in the narrower cells, VASP's r²SCAN+rVV10 gave the saddles' heights over their two ends within 0.008 eV of this program's on average (1.0% of their mean size), and 0.04 eV at worst."], "search": "The learned potential PET-MAD relaxed 112 starts, and then 96 changes to the lowest. The starts brought the free molecule down onto the layer or into a hole in it, or took its poses from the clean face, so a lower form may lie behind a barrier. One more had DFT's state on the clean face, held while the spectators settled. Some were set aside, as it bonded to a spectator (17 starts); one of the slab's atoms left its site (10 starts); two spectators came within bonding distance (8 starts); it broke up (6 starts). Another learned potential relaxed the lowest again. DFT relaxed 7 of the proposed structures.", "reaction": "Si3H8(g) → Si3H8*", "its_energy_eV": {"covered": {"rev-vdW-DF2": -0.62, "r²SCAN+rVV10": -0.62, "optB88-vdW": -0.78, "RPBE": 0.5, "range": "1.28 eV, 203% of their mean size (0.16 eV without RPBE)", "signs": "differ, but only by RPBE's"}}, "in_rev-vdW-DF2": {"bonded": "H to 1 Ru", "bonded_on_the_clean_face": "Si to 2 Ru (×3); H to 1 Ru (×2)", "bonds_to_the_slab_Å": {"H7–Ru(s)": [1.98]}, "own_bonds_Å": {"Si1–H2": 1.49, "Si1–H3": 1.49, "Si1–H4": 1.49, "Si1–Si5": 2.35, "Si5–H6": 1.51, "Si5–H7": 1.57, "Si5–Si8": 2.36, "Si8–H9": 1.49, "Si8–H10": 1.5, "Si8–H11": 1.49}, "bader_charge_e": 0.13, "bader_charges_e": {"Si1": 2.05, "Si5": 0.96, "Si8": 2.1}, "work_function_eV": {"the_layer_alone": 5.63, "with_it": 5.05}, "wavenumbers_cm-1": "41 49 52 80 90 119 123 136 143 361 404 420 437 465 532 581 631 671 802 821 850 898 904 908 919 1685 2044 2143 2148 2163 2172 2178 2196", "to_the_nearest_spectators_Å": ["H7–O(l) 2.74", "H6–O(l) 2.87", "H11–O(l) 2.96"], "structure_Å": "Si1 0.00 0.00 2.67; H2 0.79 -0.66 3.75; H3 -0.45 -1.02 1.68; H4 -1.18 0.69 3.27; Si5 1.43 1.62 1.74; H6 2.61 0.96 1.07; H7 0.70 2.33 0.55; Si8 2.08 3.25 3.33; H9 3.43 3.78 3.04; H10 2.08 2.55 4.65; H11 1.06 4.33 3.35; Ru(s) 0.12 2.63 -1.31; O(l) -0.04 4.64 -0.71; O(l) 5.03 0.99 -0.46; O(l) 0.06 6.25 1.33"}, "notes": ["Si3H8* is bound differently on the clean face (Si to 2 Ru (×3); H to 1 Ru (×2)), so the two faces' values are of unlike states."], "doubts": ["Some of these results are doubtful; see the notes after them."], "notes_on_the_results": {"doubts": ["Si3H8*, with the layer, moves an atom of the slab by about 1.97 Å, so it doesn't simply lie on the face as that was cut.", "In rev-vdW-DF2 1 of 7 starts of Si3H8* didn't stay as they were. The lowest of those moved an atom of the surface by 2.2 Å, 3.18 eV above the given state.", "On PET-MAD 37 of 112 starts of Si3H8* broke up, so it may split where it reaches the slab, as most of those starts put it in a ready hole in the layer. Its state is only the lowest that stayed whole.", "On PET-MAD 82 of 112 starts of Si3H8* on the clean face broke up, so it may split as it lands. Its state is only the lowest that stayed whole."]}, "run_times": ["a search for a fragment's layers with the learned potential PET-MAD (84 atoms): 2,364 s on 16 vCPUs (AMD EPYC).", "anneals by molecular dynamics, and relaxations with a learned potential, and not DFT (76 atoms): 105 s on one shared H100.", "relaxations with a learned potential, and not DFT, 2 runs (76 to 87 atoms): 3 s each on one shared H100.", "rev-vdW-DF2 relaxation of a slab in our DFT code, 11 runs (76 to 87 atoms): 53 to 449 s each on 16 vCPUs (AMD EPYC, Intel Xeon).", "rev-vdW-DF2 single point on a slab in our DFT code, with a search for lower electronic states, 6 runs (76 to 87 atoms): 19 to 627 s each on 16 vCPUs (AMD EPYC, Intel Xeon).", "a search for a fragment's poses with the learned potential PET-MAD (75 atoms): 944 s on 16 vCPUs (AMD EPYC).", "a search for a fragment's poses among spectators with the learned potential PET-MAD (87 atoms): 795 s on 16 vCPUs (Intel Xeon).", "a search for spectators' places around a held fragment with the learned potential PET-MAD (87 atoms): 376 s on 16 vCPUs (Intel Xeon).", "r²SCAN+rVV10 single point on a slab in our DFT code, with a search for lower electronic states, 3 runs (76 to 87 atoms): 94 to 155 s each on 16 vCPUs (AMD EPYC, Intel Xeon).", "optB88-vdW single point on a slab in our DFT code, with a search for lower electronic states, 3 runs (76 to 87 atoms): 35 to 82 s each on 16 vCPUs (AMD EPYC, Intel Xeon).", "RPBE single point on a slab in our DFT code, with a search for lower electronic states, 3 runs (76 to 87 atoms): 26 to 50 s each on 16 vCPUs (AMD EPYC, Intel Xeon).", "rev-vdW-DF2 force constants of an adsorbate by finite differences in our DFT code, 2 runs (87 atoms): 258 to 329 s each on 16 vCPUs (AMD EPYC)."]}